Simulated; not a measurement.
{"formula": "C10H10Cl4I2N2O2U", "space_group": "C2/m", "property": "Bader charges", "method": {"name": "r²SCAN+rVV10, with Bader's analysis of the density", "program": "our DFT code", "known_error": "In our tests on over 100 crystals, our DFT code's and VASP's mean charges of an element differed by 0.01 e in the median, and by about 0.3 e at most, in perchlorates, where our DFT code's match a calculation with all the electrons."}, "notes": ["Sites are numbered by element in the order of the structure's list, and are given only where an element's atoms differ by 0.05 e or more.", "A Bader charge is not an oxidation state: in a salt it's usually smaller, and in an alloy it also counts how the atoms share the space.", "Our own script averages the atoms' charges, and gives any maximum of the density on a bond between two like atoms of a non-metal or metalloid to those atoms.", "The values leave out spin–orbit coupling.", "The remaining notes are on the crystal's structure and ground state.", "In a crystal of molecules, the gap in r²SCAN+rVV10 was typically 35 to 45% narrower than by G₀W₀ in our tests.", "With spin–orbit coupling a gap in r²SCAN+rVV10 is usually too narrow, so it needn't be nearer the real one than the gap without."], "values": {"mean_charges_e": {"N": -1.36, "H": 0.22, "U": 2.87, "C": 0.16, "O": -0.93, "I": 0.26, "Cl": -0.67}, "charges_of_unlike_sites_e": {"H1": 0.51, "H2": 0.17, "H3": 0.14, "C1": -0.24, "C2": 0.47, "C3": 0.06}, "mean_basin_volumes_Å3": {"N": 12.8, "H": 5.1, "U": 16.0, "C": 10.6, "O": 18.9, "I": 45.5, "Cl": 31.7}}, "structure": {"cell": {"a": 15.883, "b": 8.566, "c": 6.993, "beta": 103.44}, "sites": [["N", "4i", 0.4153, 0, 0.3087], ["H", "4i", 0.445, 0, 0.1932], ["H", "8j", 0.0849, 0.2585, 0.6882], ["H", "8j", 0.1597, 0.2475, 0.4089], ["U", "2a", 0, 0, 0], ["C", "4i", 0.3328, 0, 0.6077], ["C", "8j", 0.1037, 0.3622, 0.6197], ["C", "8j", 0.145, 0.3588, 0.4673], ["O", "4i", 0.0313, 0, 0.7714], ["I", "4i", 0.2634, 0, 0.8262], ["Cl", "4g", 0, 0.3099, 0], ["Cl", "4i", 0.1668, 0, 0.1893]], "relaxed_in": "r²SCAN+rVV10", "starting_structure": "a measured one from the Crystallography Open Database"}, "ground_state": {"method": "r²SCAN+rVV10", "program": "our DFT code", "energy_above_hull_meV_per_atom": 202, "magnetic_order": "none"}, "run_times": {"this_property": ["Our DFT code, r²SCAN+rVV10 single point with Bader charges (31 atoms, 96 k-points): 28 s on 16 vCPUs (AMD EPYC)."]}}